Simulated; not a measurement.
{"formula": "FeRh5In4", "space_group": "P4/mmm", "property": "plasma frequency and Fermi velocity", "method": {"name": "r²SCAN", "program": "The DFT code and BoltzTraP2 26.3.1", "known_error": "In our tests on 28 metals, its plasma frequencies missed the measured ones by 13% in the median and were mostly too high, most of all in the magnets Fe and FeSn, at 1.7 and 2.6 times the measured."}, "notes": ["BoltzTraP2 interpolated the bands from 1155 irreducible k-points. The sums over the Fermi surface are at 300 K, without spin–orbit coupling. The plasma frequency is Drude's, unscreened. All electrons are taken to have one mean free path λ, which isn't calculated. Correlations that make electrons heavier are left out.", "These are the figures of the magnetic order that is given, and can change much with that order.", "The remaining notes are on the crystal's structure and ground state.", "r²SCAN puts the magnetic metals Cr, Fe and Co too low in energy beside many of their compounds, so one that has been made can seem unstable, most of all where that element is among its competing phases.", "r²SCAN can give a metal moments that are too large, or that the real one lacks, and can choose the wrong order."], "values": {"plasma_frequency_eV": 3.32, "rms_fermi_velocity_1e5_m_per_s": 4.49, "resistivity_times_mean_free_path_1e-16_ohm_m2": 23.3, "lowest_plasma_frequency_eV": 2.41, "highest_plasma_frequency_eV": 3.7, "resistivity_times_mean_free_path_along_best_axis_1e-16_ohm_m2": 19.9, "resistivity_times_mean_free_path_along_worst_axis_1e-16_ohm_m2": 35.4}, "structure": {"cell": {"a": 3.105, "c": 16.433}, "sites": [["Fe", "1a", 0, 0, 0], ["Rh", "1d", 0.5, 0.5, 0.5], ["Rh", "2h", 0.5, 0.5, 0.0864], ["Rh", "2h", 0.5, 0.5, 0.2929], ["In", "2g", 0, 0, 0.1909], ["In", "2g", 0, 0, 0.3968]], "relaxed_in": "r²SCAN", "starting_structure": "a calculated one from the Alexandria database"}, "ground_state": {"method": "r²SCAN", "program": "dft", "energy_above_hull_meV_per_atom": 5, "magnetic_order": "antiferromagnetic"}, "notes_on_the_results": {"notes": ["The plasma frequency is 3.70 eV in the ab plane and 2.41 along c, with a root mean square of 3.32. On their own k-mesh, these sums have 0.33 states per eV and atom at the Fermi level.", "The resistivity times λ is 19.9 × 10⁻¹⁶ Ω m² in the ab plane and 35.4 along c, with a harmonic mean of 23.3."]}, "run_times": {"this_property": ["r²SCAN single point with band energies, 13 runs (20 atoms, 256 k-points, spin-polarised): from 41 s (bands at 42 k-points) to 2.2 min (bands at 320 k-points) on 16 vCPUs (AMD EPYC), summing to 20 min.", "BoltzTraP2, band interpolation and Boltzmann transport, 5 runs (20 atoms, 40 bands): from 8 s (42 irreducible k-points) to 26 s (1,155 irreducible k-points) on 4 vCPUs (AMD EPYC), summing to 67 s.", "Together these used 5.3 vCPU-hours."]}}